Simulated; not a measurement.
{"series": "Al on the Zn site of amorphous InGaZn₄O₇ in a stack of amorphous Al₂O₃ on amorphous InGaZn₄O₇, by its depth at interface 2, amorphous InGaZn₄O₇ over amorphous Al₂O₃", "what_changes": "its depth, and with it the local bonds and strain, and the potential of any built-in field, which in a glass is an accident of this small cell", "about": "These values are gathered from the members' own records, and the series may have further members that aren't given here. A pair of members is compared in the methods that have both. The methods disagree on it if two put it in opposite orders, each by more than any stated margin, and it's otherwise too close to tell if one is within that margin. Signs are counted likewise. A percentage is null where the mean size is within the margin. Agreement between methods doesn't show that they're right.", "quantities": [{"quantity": "the formation energy of charge +1, in eV, with atoms exchanged with their elements and the Fermi level at the valence edge of amorphous InGaZn₄O₇", "methods_and_checks": ["Plane-wave PAW DFT, with waves that fade out about a cutoff of 510 eV and end at 561, the one k-point (¼, ¼, ¼) and 0.01 eV of Gaussian smearing. The meta-GGA r²SCAN and the screened hybrid HSE06 each relaxed all the atoms, at a fixed lattice. Each cell is a periodic stack of 200 to 350 atoms or so, and a charge's images are corrected for in a model of layered dielectrics. Each charge has the lowest form that a search found near that site with the charge kept at the defect. Where a level lies outside the stack's gap, one of its charges is only metastable, and may lie several eV over a form that gives its carrier to the bands. A layer's band edges are calculated apart, in the same functional on a k-mesh, and lined up by the potential at its inner atoms. They are the bulk material's, and lack a thin layer's confinement, though a monolayer's are those of the lone sheet. A crystal's have r²SCAN's shift from spin–orbit coupling, which nothing else has, and a glass's lie in the tails of its bands. Against 10 measured levels of dangling bonds at Si and SiC under SiO₂, HSE06 was 0.58 eV off on average (28% of the gap). That failed our check, as it did no better between like cases than predicting no change. On Si its +1/0 levels were on average 0.31 eV too low (28%), and its 0/−1 levels 0.13 eV too high (12%). On SiC those of a C adatom over a second-layer C, which may not be the measured centre, were 2.01 eV too high (62%). Against 46 measured levels of main-group defects in bulk crystals, placed in the middle of such stacks' channels, HSE06 gave a value for 43, and was 0.13 eV off on average (7% of the gap). That missed our marks, but beat predicting no change between like cases. Against 24 measured levels of transition metals placed likewise, HSE06 was 0.18 eV off on average (13% of the gap). That passed our check. Against 9 measured levels in insulators, which are less surely assigned, HSE06 gave a value for 7, and was 0.54 eV off on average (8% of the insulator's calculated gap), mostly too low. That missed our marks, but beat predicting no change between like cases. Against 36 measured valence offsets at insulators, HSE06 was 0.73 eV off on average (36% of their size), mostly too low. That missed our marks, but beat predicting no change between like cases. HSE06's isotropic hyperfine couplings were a median of 22% from 9 measured ones. That missed our marks, but beat predicting no change between like cases."], "members": [{"member": "0.0 Å into the amorphous Al₂O₃ from interface 2, amorphous InGaZn₄O₇ over amorphous Al₂O₃ (at Zn29, which was bonded to three O)", "HSE06": -4.9, "HISS": -5.47, "r²SCAN": -4.17}, {"member": "1.5 Å into the amorphous InGaZn₄O₇ from interface 2, amorphous InGaZn₄O₇ over amorphous Al₂O₃ (at Zn44, which was bonded to four O)", "HSE06": -5.27, "HISS": -6.0, "r²SCAN": -4.43}, {"member": "2.4 Å into the amorphous InGaZn₄O₇ from interface 2, amorphous InGaZn₄O₇ over amorphous Al₂O₃ (at Zn59, which was bonded to four O)", "HSE06": -6.05, "HISS": -6.77, "r²SCAN": -5.18}, {"member": "3.8 Å into the amorphous InGaZn₄O₇ from interface 2, amorphous InGaZn₄O₇ over amorphous Al₂O₃ (at Zn32, which was bonded to five O)", "HSE06": -6.31, "HISS": -7.1, "r²SCAN": -5.4}, {"member": "6.9 Å into the amorphous InGaZn₄O₇ from interface 2, amorphous InGaZn₄O₇ over amorphous Al₂O₃ (at Zn65, which was bonded to four O)", "HSE06": -6.09, "HISS": -6.89, "r²SCAN": -5.2}], "agreement": {"margin": 0.05, "all methods": {"on_each_member's_sign": {"agree": 5, "disagree": 0}, "on_each_pair's_order": {"agree": 9, "disagree": 0, "too_close_to_tell": 1}}, "HISS against HSE06": {"on_each_member's_sign": {"agree": 5, "disagree": 0}, "on_each_pair's_order": {"agree": 9, "disagree": 0, "too_close_to_tell": 1}, "mean_difference": -0.722, "mean_absolute_difference_as_percent_of_the_mean_size": 12.6, "mean_absolute_difference_in_changes_between_members_as_percent_of_their_mean_size": 14.6}, "r²SCAN against HSE06": {"on_each_member's_sign": {"agree": 5, "disagree": 0}, "on_each_pair's_order": {"agree": 9, "disagree": 0, "too_close_to_tell": 1}, "mean_difference": 0.848, "mean_absolute_difference_as_percent_of_the_mean_size": 14.8, "mean_absolute_difference_in_changes_between_members_as_percent_of_their_mean_size": 11.3}}}]}